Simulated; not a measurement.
{"formula": "MgCrSi2O6", "space_group": "C2/c", "property": "effective masses", "method": {"name": "r²SCAN+U without spin–orbit coupling or phonons, as the bare bands' conductivity masses, averaged over each edge's carriers at 300 K", "program": "The DFT code and BoltzTraP2 26.3.1"}, "notes": ["A carrier's mass is the harmonic mean over directions.", "The distance to the next band is the least at one k-point, among the states within 0.1 eV of the edge.", "The moments are held in their order, which a real crystal may have lost at 300 K. Another order, even of nearly the same energy, can halve or double a heavy mass.", "Values are capped at 50 mₑ. A heavier mass is only rough, and the interpolation's noise can make it far too light.", "These masses can depend strongly on the U, and with the same U two codes differed by a quarter in one of our tests. Real carriers in such a crystal may hop as small polarons, which are left out.", "The remaining notes are on the crystal's structure and ground state.", "In our tests on oxides, the gap in r²SCAN with a U missed measured ones by 0.5 eV on average, and was about as often too wide as too narrow.", "r²SCAN+U can choose the wrong magnetic order, or give one to a crystal that really has none."], "caution": "Some of these results are doubtful; see the notes after them.", "structure": {"cell": {"a": 9.527, "b": 9.254, "c": 4.958, "beta": 103.1}, "sites": [["Mg", "4e", 0, 0.2727, 0.25], ["Cr", "4e", 0, 0.9035, 0.25], ["Si", "8f", 0.202, 0.4108, 0.7881], ["O", "8f", 0.1189, 0.2767, 0.6289], ["O", "8f", 0.123, 0.1023, 0.1402], ["O", "8f", 0.1536, 0.4441, 1.0856]], "relaxed_in": "r²SCAN+U (U = 1 eV on Cr)", "starting_structure": "a calculated one from the Materials Project"}, "values": {"electron_mass_mₑ": 4.6, "electron_masses_by_direction_mₑ": {"at 4° from the normal to the bc plane": 2.8, "along b": 5.1, "at 4° from c": 10}, "electron_density_of_states_mass_mₑ": 4.7, "effective_density_of_conduction_states_at_300_K_per_cm3": 2.6e+20, "distance_to_the_next_conduction_band_of_its_spin_eV": 0.13, "hole_mass_mₑ": 20, "hole_masses_by_direction_mₑ": {"along b": 8.1, "at 16° from a": 45, "at 16° from the normal to the ab plane": "over 50"}, "hole_density_of_states_mass_mₑ": 23, "effective_density_of_valence_states_at_300_K_per_cm3": 2.8e+21, "distance_to_the_next_valence_band_of_its_spin_eV": 0.0}, "ground_state": {"method": "r²SCAN+U", "program": "dft", "energy_above_hull_meV_per_atom": 80, "magnetic_order": "antiferromagnetic"}, "notes_on_the_results": {"notes": ["Holes: 8.10 mₑ along b, 45.3 at 16° from a and 220 at 16° from the normal to the ab plane, with a harmonic mean of 20.0. Their density-of-states mass, with all bands and valleys, is 23.3 mₑ. At the edge's own wavevector, the next band of its spin lies 0.02 eV lower. Among the states within 0.1 eV of the edge, that vertical distance falls to zero.", "The gap of these bands, 1.70 eV, is well under HSE06's, 3.16, but HSE06 can overstate the gaps of such compounds, so either may be the nearer.", "The magnetic cell is twice as large as the crystal's primitive cell. That folds the bands, so the next band can be the same one, brought from another wavevector.", "The remaining notes are on the crystal's structure and ground state.", "The crystal's relaxation moved far from the starting structure.", "Another structure of this formula, one from the Materials Project in space group Pbca, lies 42 meV per atom below the crystal.", "The lowest calculated mixture of competing phases rests on the fitted energy of Cr, with which that metal's compounds are usually off by 0.1 eV for each of its atoms, and seldom by over 0.3. Alloys and other metal-rich compounds of Cr are left out in r²SCAN+U, and one of them might lower the mixture."], "on_the_method": {"known_error": "We have no test on magnets or on bands as narrow as its electrons' and holes', whose masses depend strongly on the functional and the U, and whose real carriers often hop as small polarons."}}, "run_times": {"this_property": ["r²SCAN+U single point with band energies, 6 runs (40 atoms, 96 k-points, spin-polarised): from 20 s (bands at 1 k-point) to 2.9 min (bands at 320 k-points) on 16 vCPUs (AMD EPYC), summing to 9.5 min.", "BoltzTraP2, band interpolation and Boltzmann transport (40 atoms, 8 bands, 444 irreducible k-points): 4 s on 4 vCPUs (AMD EPYC).", "Together these used 2.5 vCPU-hours."]}}